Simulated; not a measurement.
{"material": "amorphous Ti₀.₆Al₀.₄O₁.₈ on monolayer MoS₂", "family": "amorphous insulators on monolayer channels", "design": {"channel": "MoS2", "host": "Ti", "guest": "Al", "share": 0.4, "nitrogen": 0}, "what": "one periodic stack of amorphous Ti₀.₆Al₀.₄O₁.₈ and monolayer MoS₂, with two interfaces", "formula": "Al18Mo12Ti27H8O85S24", "method": "A stack is periodic, with one perfect trigonal prismatic sheet of 12 formula units between the two faces of a film of the insulator. The film was melted and quenched alone by the learned potential PET-MAD, with every mass set to 25 u, and four hydrogens on each face, which extra anions balance (two H₂O in an oxide). Restraints kept it within 21 Å, the anions apart, and each hydrogen on an anion near its face. That potential, with D3's dispersion, laid the sheet on the film and set the stack's height. Then r²SCAN+rVV10 relaxed its atoms for up to about eight steps at Γ, and r²SCAN at one other k-point lined up the sheet and the film's middle by the potentials at their atoms. The insulator's edges are medians over 6 cells of the glass alone, which PET-MAD quenched and r²SCAN relaxed. They are from PBE0 with 1/ε∞ of exact exchange, in one snapshot of PET-MAD's zero-point and 300 K vibrations. The sheet is cut from the 2H crystal, as r²SCAN+rVV10 relaxes that. Its edges are the free sheet's in HSE06, each moved as spin–orbit coupling moves r²SCAN's. The code is our DFT code, but for the crystal, the spin–orbit shifts and the glass's ε∞, which are VASP's.", "check_against_measurements": {"summary": "This method failed its check, against 20 barriers for holes by photoemission on MoS₂ and WS₂ of one or more layers. A change of insulator was 1.31 eV off (root mean square), where 0.5 was allowed and predicting no change gives 1.28. The values were 1.0 eV off, and the worst, one each of TiO₂ and ZnO, 2.5 eV. Three changes of channel on silica were 0.95 eV off, against 0.57. Six conduction edges by internal photoemission were from 0.4 eV too low to 1.4 eV too high. These figures are from before hydrogen was tethered to the anions in the melt. The channel's gap, which the barrier for electrons subtracts, is unchecked, as are the density, the permittivity and the bonds.", "properties": {}}, "caveats": ["The barriers rest on the dipoles of the film's faces, which the potential and the assumed amount of hydrogen set, and the standard errors leave that out. The potential feels no long-range field, and nothing keeps a film unpolarised. So a stack's barriers are for the film's middle, between faces whose own can differ by 2 eV. An insulator that is grown on a sheet may meet it quite differently, and its screening of the sheet's gap isn't included.", "A stack has a gap if r²SCAN gives it over 0.3 eV at its one k-point. The others are averaged in, and the mean is unsound if they are the majority.", "By our own rule, a cell is partly crystallised if its cations' strongest Bragg peak is over half a perfect crystal's. Glassy ones have 0.15 to 0.4 of it, and some lie between.", "The hybrid's gaps of these glasses can miss those of real films by about 2 eV either way. Silica's is 9.9 eV against a measured 8.9 (Afanas'ev and Stesmans, 2000).", "The quick quench leaves defects in some films, such as molecules of water, or silicon with under four anions."], "against_photoemission": "This very pair wasn't compared. In the check's TiO₂ on monolayer MoS₂, the barrier for holes is within 0.1 eV of one group's measured value. In the check's TiO₂ on multilayer MoS₂, the barrier for holes is 2.49 eV above one group's measured value. Those two groups' measurements conflict by about 2.5 eV, once the calculated change with thickness is allowed for. This design may miss by another amount.", "this_stack": {"electron_barrier_ev": 0.657, "hole_barrier_ev": 2.6, "r2scan_gap_at_one_k_point_ev": 1.57}, "mean_of_all_stacks": {"electron_barrier_ev": 0.74, "hole_barrier_ev": 2.517, "percent_with_a_gap": 100.0}, "partly_crystallised": false, "strongest_bragg_peak_of_the_cations": 0.347, "closest_pair_across_without_hydrogen": {"atoms": "S–O", "angstrom": 2.93}, "hydrogens_on_no_anion": 0, "quench_ps": 14.4, "structure_from_learned_potential": {"lattice_angstrom": [[11.0, 0.0, 0.0], [-5.5, 9.526, 0.0], [0.0, 0.0, 26.787]], "sites_fractional": [["Mo", 0.1627, 0.66, 0.0589], ["S", 0.8291, 0.3266, 0.0009], ["S", 0.829, 0.3277, 0.1171], ["Mo", 0.33, 0.9948, 0.059], ["S", 0.9963, 0.6601, 0.0009], ["S", 0.9947, 0.6596, 0.1165], ["Mo", 0.1632, 0.1612, 0.0587], ["S", 0.8291, 0.8265, 0.0007], ["S", 0.8284, 0.8258, 0.1166], ["Mo", 0.3287, 0.4928, 0.0588], ["S", 0.9959, 0.1609, 0.001], ["S", 0.9968, 0.1614, 0.1169], ["Mo", 0.496, 0.8259, 0.0596], ["S", 0.1626, 0.4938, 0.0008], ["S", 0.1627, 0.494, 0.1169], ["Mo", 0.4957, 0.3274, 0.0583], ["S", 0.1634, 0.9944, 0.0009], ["S", 0.1628, 0.9948, 0.1169], ["Mo", 0.6623, 0.659, 0.0587], ["S", 0.3287, 0.327, 0.0004], ["S", 0.3297, 0.3272, 0.1168], ["Mo", 0.8299, 0.9931, 0.0591], ["S", 0.4958, 0.66, 0.001], ["S", 0.496, 0.6586, 0.1171], ["Mo", 0.6625, 0.1604, 0.0592], ["S", 0.3304, 0.8274, 0.0013], ["S", 0.3293, 0.8279, 0.1172], ["Mo", 0.8286, 0.4929, 0.0587], ["S", 0.4966, 0.1602, 0.0007], ["S", 0.4959, 0.163, 0.1167], ["Mo", 0.9959, 0.8269, 0.0587], ["S", 0.6631, 0.4935, 0.0004], ["S", 0.6621, 0.493, 0.1167], ["Mo", 0.9959, 0.3277, 0.059], ["S", 0.6623, 0.9916, 0.0022], ["S", 0.6641, 0.9938, 0.1171], ["O", 0.0938, 0.5824, 0.677], ["Al", 0.4832, 0.3387, 0.3075], ["Ti", 0.9782, 0.8977, 0.3571], ["O", 0.2582, 0.2517, 0.821], ["O", 0.1745, 0.6972, 0.5824], ["O", 0.9619, 0.1111, 0.5808], ["O", 0.2302, 0.7367, 0.2998], ["O", 0.0713, 0.8987, 0.5986], ["Ti", 0.3882, 0.2013, 0.8047], ["O", 0.2202, 0.5104, 0.3684], ["Al", 0.831, 0.1676, 0.5846], ["O", 0.7952, 0.583, 0.4261], ["O", 0.5363, 0.3425, 0.7752], ["Al", 0.6591, 0.6911, 0.6762], ["O", 0.9372, 0.8197, 0.4876], ["O", 0.5368, 0.5966, 0.3888], ["O", 0.2208, 0.1839, 0.6065], ["O", 0.6422, 0.2627, 0.5105], ["O", 0.6588, 0.081, 0.9046], ["Ti", 0.5191, 0.508, 0.5738], ["O", 0.7043, 0.2555, 0.2942], ["Ti", 0.7015, 0.1619, 0.6796], ["Ti", 0.5928, 0.8408, 0.5795], ["Al", 0.5423, 0.1403, 0.2601], ["O", 0.8505, 0.5469, 0.2423], ["Al", 0.177, 0.2376, 0.3462], ["O", 0.5699, 0.4009, 0.611], ["Ti", 0.9721, 0.6937, 0.4598], ["O", 0.1391, 0.1961, 0.5053], ["O", 0.9023, 0.5233, 0.4996], ["Ti", 0.055, 0.6263, 0.7507], ["O", 0.1475, 0.7083, 0.8089], ["O", 0.1722, 0.78, 0.4832], ["Ti", 0.4617, 0.8194, 0.6931], ["Al", 0.239, 0.9387, 0.714], ["O", 0.4229, 0.9332, 0.5006], ["O", 0.2566, 0.8874, 0.6514], ["Al", 0.1823, 0.2115, 0.6724], ["O", 0.6625, 0.0383, 0.5572], ["O", 0.6626, 0.4848, 0.3255], ["O", 0.1301, 0.7897, 0.2269], ["O", 0.4772, 0.8445, 0.6273], ["O", 0.2976, 0.8273, 0.3857], ["O", 0.0209, 0.2468, 0.3574], ["Ti", 0.2838, 0.7319, 0.5291], ["O", 0.4609, 0.1646, 0.8576], ["O", 0.2935, 0.0097, 0.7776], ["Al", 0.5885, 0.1158, 0.8534], ["O", 0.3365, 0.4268, 0.5582], ["O", 0.0635, 0.7776, 0.7155], ["O", 0.5436, 0.052, 0.2074], ["O", 0.6904, 0.9955, 0.3795], ["O", 0.4787, 0.7426, 0.3396], ["O", 0.1514, 0.3512, 0.6396], ["O", 0.2808, 0.5186, 0.8259], ["Al", 0.3069, 0.8619, 0.7975], ["O", 0.2117, 0.3244, 0.7268], ["Al", 0.5436, 0.0927, 0.5356], ["O", 0.822, 0.0754, 0.4748], ["O", 0.0932, 0.0584, 0.326], ["O", 0.4646, 0.9277, 0.8334], ["Ti", 0.6821, 0.4281, 0.4825], ["Al", 0.412, 0.2105, 0.413], ["O", 0.4759, 0.219, 0.3523], ["O", 0.997, 0.3322, 0.4435], ["O", 0.0067, 0.0685, 0.6727], ["O", 0.9917, 0.7581, 0.3146], ["O", 0.8239, 0.836, 0.6597], ["O", 0.974, 0.5028, 0.3276], ["O", 0.9749, 0.0203, 0.4198], ["O", 0.5459, 0.026, 0.7031], ["Al", 0.6912, 0.5937, 0.3791], ["O", 0.8675, 0.4929, 0.7676], ["Ti", 0.8354, 0.9906, 0.7038], ["Ti", 0.8027, 0.4463, 0.2967], ["O", 0.3602, 0.6172, 0.6913], ["O", 0.4966, 0.0832, 0.4186], ["Ti", 0.6149, 0.1351, 0.3651], ["O", 0.7022, 0.333, 0.6966], ["Ti", 0.1796, 0.3486, 0.7956], ["Al", 0.1458, 0.1238, 0.4493], ["Ti", 0.862, 0.1344, 0.4127], ["Ti", 0.268, 0.0407, 0.6151], ["O", 0.2745, 0.068, 0.4532], ["Ti", 0.1542, 0.2785, 0.5641], ["Ti", 0.0361, 0.4196, 0.3785], ["O", 0.7906, 0.2574, 0.3888], ["O", 0.8884, 0.593, 0.6229], ["Ti", 0.317, 0.9268, 0.4468], ["Ti", 0.8851, 0.3057, 0.7796], ["O", 0.7671, 0.057, 0.6445], ["Al", 0.9583, 0.7321, 0.2477], ["O", 0.085, 0.4589, 0.7541], ["Ti", 0.1871, 0.474, 0.6903], ["O", 0.7589, 0.2734, 0.614], ["Ti", 0.1026, 0.7065, 0.3576], ["O", 0.3196, 0.8174, 0.7356], ["O", 0.259, 0.241, 0.403], ["O", 0.0475, 0.5896, 0.4121], ["O", 0.6841, 0.5616, 0.7015], ["O", 0.0638, 0.8288, 0.4004], ["Ti", 0.0805, 0.7124, 0.6373], ["Al", 0.39, 0.5513, 0.3522], ["O", 0.543, 0.3643, 0.4388], ["O", 0.4611, 0.7384, 0.5371], ["Al", 0.6317, 0.803, 0.3836], ["Ti", 0.0118, 0.4364, 0.4993], ["Ti", 0.9365, 0.9466, 0.6078], ["Ti", 0.8222, 0.9041, 0.4863], ["O", 0.7785, 0.8653, 0.5567], ["O", 0.9805, 0.3236, 0.5519], ["O", 0.8821, 0.9806, 0.767], ["O", 0.5785, 0.6635, 0.6158], ["O", 0.417, 0.0867, 0.5781], ["O", 0.7795, 0.7849, 0.3595], ["O", 0.7218, 0.2227, 0.8115], ["O", 0.8394, 0.1816, 0.7265], ["Ti", 0.7342, 0.4252, 0.6343], ["Al", 0.3918, 0.8375, 0.3297], ["O", 0.6343, 0.5319, 0.5222], ["Al", 0.6918, 0.4445, 0.7431], ["O", 0.197, 0.5586, 0.5015], ["O", 0.4787, 0.2552, 0.2531], ["O", 0.6785, 0.8061, 0.449], ["O", 0.3468, 0.3853, 0.3194], ["O", 0.8761, 0.8226, 0.2303], ["O", 0.9924, 0.2557, 0.8164], ["O", 0.5006, 0.0088, 0.31], ["O", 0.2664, 0.1023, 0.6857], ["O", 0.6274, 0.8168, 0.7101], ["H", 0.9299, 0.92, 0.2218], ["H", 0.1559, 0.781, 0.1935], ["H", 0.1964, 0.7569, 0.2659], ["H", 0.5719, 0.9831, 0.2113], ["H", 0.9178, 0.0495, 0.7935], ["H", 0.4942, 0.8653, 0.8467], ["H", 0.2362, 0.5753, 0.8233], ["H", 0.758, 0.1334, 0.9099]]}, "structure_after_r2scan": {"lattice_angstrom": [[11.0, 0.0, 0.0], [-5.5, 9.526, 0.0], [0.0, 0.0, 26.787]], "sites_fractional": [["Mo", 0.1264, 0.6204, 0.0575], ["S", 0.7929, 0.2871, 0.9995], ["S", 0.7924, 0.2867, 0.1161], ["Mo", 0.2936, 0.9546, 0.0571], ["S", 0.96, 0.62, 0.9991], ["S", 0.9597, 0.6209, 0.1157], ["Mo", 0.1268, 0.121, 0.057], ["S", 0.7931, 0.7868, 0.9989], ["S", 0.7934, 0.7868, 0.1154], ["Mo", 0.2931, 0.4535, 0.0574], ["S", 0.9593, 0.121, 0.999], ["S", 0.9601, 0.1202, 0.1156], ["Mo", 0.4599, 0.7863, 0.058], ["S", 0.1262, 0.4538, 0.9993], ["S", 0.1266, 0.4538, 0.1159], ["Mo", 0.4598, 0.2871, 0.0569], ["S", 0.1269, 0.9542, 0.9987], ["S", 0.1267, 0.9548, 0.1153], ["Mo", 0.6266, 0.62, 0.0573], ["S", 0.2932, 0.2877, 0.9987], ["S", 0.2934, 0.2867, 0.1155], ["Mo", 0.7932, 0.9533, 0.0573], ["S", 0.4598, 0.6205, 0.9993], ["S", 0.46, 0.6193, 0.116], ["Mo", 0.6261, 0.1199, 0.0576], ["S", 0.2938, 0.7869, 0.9993], ["S", 0.2931, 0.788, 0.1158], ["Mo", 0.7931, 0.4537, 0.0576], ["S", 0.4607, 0.1203, 0.9986], ["S", 0.4593, 0.1214, 0.1152], ["Mo", 0.9602, 0.7873, 0.0571], ["S", 0.6273, 0.454, 0.9989], ["S", 0.6259, 0.4531, 0.1157], ["Mo", 0.9596, 0.2873, 0.0577], ["S", 0.6251, 0.9517, 0.9999], ["S", 0.6275, 0.9533, 0.1156], ["O", 0.1035, 0.5926, 0.6771], ["Al", 0.4927, 0.3507, 0.3084], ["Ti", 0.9864, 0.9078, 0.3567], ["O", 0.2688, 0.2599, 0.8214], ["O", 0.1843, 0.7101, 0.5829], ["O", 0.9705, 0.1204, 0.581], ["O", 0.2396, 0.75, 0.2998], ["O", 0.0808, 0.9067, 0.6006], ["Ti", 0.4001, 0.2102, 0.8058], ["O", 0.2289, 0.5225, 0.3686], ["Al", 0.8406, 0.1775, 0.5849], ["O", 0.8044, 0.5938, 0.4272], ["O", 0.546, 0.35, 0.7749], ["Al", 0.6674, 0.7008, 0.6764], ["O", 0.9485, 0.832, 0.4885], ["O", 0.5446, 0.6076, 0.3901], ["O", 0.228, 0.1922, 0.6068], ["O", 0.6523, 0.2728, 0.5111], ["O", 0.6772, 0.0865, 0.9019], ["Ti", 0.5294, 0.5166, 0.5745], ["O", 0.7124, 0.2674, 0.2964], ["Ti", 0.711, 0.1733, 0.6799], ["Ti", 0.6029, 0.8502, 0.5792], ["Al", 0.5542, 0.1534, 0.2604], ["O", 0.8555, 0.5561, 0.2433], ["Al", 0.187, 0.2489, 0.3473], ["O", 0.5762, 0.4086, 0.6127], ["Ti", 0.9822, 0.7055, 0.4606], ["O", 0.1476, 0.2061, 0.5058], ["O", 0.9121, 0.5346, 0.5004], ["Ti", 0.0666, 0.6371, 0.7508], ["O", 0.157, 0.7187, 0.8089], ["O", 0.1819, 0.7905, 0.4834], ["Ti", 0.4706, 0.8294, 0.6933], ["Al", 0.2509, 0.9498, 0.7142], ["O", 0.4321, 0.9436, 0.5014], ["O", 0.2712, 0.8999, 0.6518], ["Al", 0.1902, 0.2206, 0.6726], ["O", 0.6722, 0.0484, 0.5575], ["O", 0.6715, 0.4965, 0.3271], ["O", 0.1327, 0.7935, 0.2261], ["O", 0.489, 0.8547, 0.6276], ["O", 0.3057, 0.838, 0.3859], ["O", 0.0301, 0.2568, 0.3586], ["Ti", 0.2919, 0.742, 0.5294], ["O", 0.4745, 0.1734, 0.8579], ["O", 0.306, 0.02, 0.7776], ["Al", 0.602, 0.1237, 0.853], ["O", 0.3465, 0.4361, 0.5588], ["O", 0.0746, 0.7887, 0.7142], ["O", 0.5693, 0.0733, 0.2081], ["O", 0.7006, 0.0069, 0.3805], ["O", 0.4873, 0.754, 0.3405], ["O", 0.1596, 0.3608, 0.6399], ["O", 0.2931, 0.5289, 0.8254], ["Al", 0.318, 0.8718, 0.798], ["O", 0.2192, 0.3331, 0.7271], ["Al", 0.5532, 0.1025, 0.536], ["O", 0.8347, 0.0876, 0.4754], ["O", 0.1069, 0.0696, 0.328], ["O", 0.4763, 0.9363, 0.833], ["Ti", 0.6923, 0.4389, 0.4831], ["Al", 0.4201, 0.2212, 0.4146], ["O", 0.4865, 0.2329, 0.354], ["O", 0.0049, 0.3436, 0.444], ["O", 0.0146, 0.0777, 0.6727], ["O", 0.9977, 0.7653, 0.3151], ["O", 0.8322, 0.8457, 0.6598], ["O", 0.9836, 0.5146, 0.3282], ["O", 0.9824, 0.0287, 0.4204], ["O", 0.556, 0.0357, 0.7037], ["Al", 0.6991, 0.6048, 0.3808], ["O", 0.8779, 0.5038, 0.7671], ["Ti", 0.8427, 0.0007, 0.7036], ["Ti", 0.8112, 0.4591, 0.2982], ["O", 0.3707, 0.6263, 0.6916], ["O", 0.5044, 0.0953, 0.4196], ["Ti", 0.6223, 0.1507, 0.3651], ["O", 0.7122, 0.3447, 0.6964], ["Ti", 0.1905, 0.3572, 0.7961], ["Al", 0.1528, 0.1322, 0.4499], ["Ti", 0.8704, 0.1448, 0.4126], ["Ti", 0.2781, 0.0512, 0.6156], ["O", 0.2819, 0.0774, 0.4543], ["Ti", 0.1632, 0.2893, 0.5646], ["Ti", 0.0443, 0.4307, 0.3792], ["O", 0.7989, 0.2688, 0.3894], ["O", 0.8977, 0.6042, 0.6237], ["Ti", 0.3278, 0.9384, 0.4471], ["Ti", 0.896, 0.3183, 0.7792], ["O", 0.7771, 0.068, 0.6448], ["Al", 0.9642, 0.7422, 0.248], ["O", 0.0962, 0.4717, 0.7545], ["Ti", 0.1966, 0.4844, 0.6908], ["O", 0.7695, 0.2841, 0.6145], ["Ti", 0.1109, 0.7168, 0.3577], ["O", 0.3275, 0.8257, 0.7359], ["O", 0.2671, 0.2516, 0.4044], ["O", 0.0564, 0.6002, 0.4127], ["O", 0.6922, 0.5727, 0.7027], ["O", 0.0712, 0.8378, 0.4005], ["Ti", 0.0901, 0.7249, 0.6385], ["Al", 0.3987, 0.563, 0.3532], ["O", 0.5511, 0.3762, 0.4402], ["O", 0.4692, 0.748, 0.5374], ["Al", 0.6405, 0.8145, 0.3843], ["Ti", 0.0208, 0.4474, 0.4999], ["Ti", 0.9464, 0.9566, 0.6083], ["Ti", 0.8322, 0.9161, 0.4865], ["O", 0.7872, 0.8748, 0.557], ["O", 0.9898, 0.3339, 0.5526], ["O", 0.8889, 0.9954, 0.7673], ["O", 0.5879, 0.6724, 0.616], ["O", 0.4276, 0.0974, 0.5786], ["O", 0.7873, 0.7947, 0.3608], ["O", 0.732, 0.2327, 0.8102], ["O", 0.8521, 0.1964, 0.7254], ["Ti", 0.744, 0.4353, 0.634], ["Al", 0.4011, 0.8493, 0.3301], ["O", 0.6481, 0.5439, 0.5236], ["Al", 0.7018, 0.4551, 0.7432], ["O", 0.2061, 0.5673, 0.5025], ["O", 0.4872, 0.2652, 0.2546], ["O", 0.6866, 0.8177, 0.4499], ["O", 0.3561, 0.397, 0.3208], ["O", 0.8858, 0.8405, 0.2387], ["O", 0.0029, 0.2652, 0.8153], ["O", 0.5092, 0.0217, 0.311], ["O", 0.2744, 0.1119, 0.6859], ["O", 0.6367, 0.8274, 0.7102], ["H", 0.8975, 0.897, 0.21], ["H", 0.1579, 0.7802, 0.1931], ["H", 0.2044, 0.7669, 0.2657], ["H", 0.6103, 0.0144, 0.2101], ["H", 0.9202, 0.0646, 0.7939], ["H", 0.504, 0.8735, 0.8475], ["H", 0.2457, 0.5834, 0.8251], ["H", 0.7765, 0.1402, 0.9073]]}, "definitions": "The barrier for holes is the channel's valence edge less the insulator's, and that for electrons is the insulator's conduction edge less the channel's. By our own rule, the glass's valence edge passes over one filled level for every 20 anions, which in oxides usually puts it 0.2 to 0.7 eV under the highest, and with nitrogen can put it further. Its conduction edge passes over up to as many empty levels that are spread over fewer than ten atoms.", "run_times": ["r²SCAN and HSE06 on the channel in our DFT code, 2 runs (3 to 12 atoms): 8 to 30 s each on 16 vCPUs (AMD EPYC, Intel Xeon).", "melt, quench and vibrations of the glass with PET-MAD, 6 runs (112 atoms): 2,667 to 2,996 s each on 4 vCPUs (AMD EPYC).", "r²SCAN relaxation of the glass in our DFT code, 6 runs (112 atoms): 187 to 575 s each on 16 vCPUs (AMD EPYC, Intel Xeon).", "levels of the glass in our DFT code, once with HSE06 and twice with dielectric-dependent PBE0, 6 runs (112 atoms): 313 to 1,207 s each on 16 vCPUs (AMD EPYC, Intel Xeon).", "melt and quench of the film with PET-MAD, 16 runs (138 atoms): 1,746 to 2,521 s each on 4 vCPUs (AMD EPYC).", "relaxation of the sheet on the film with PET-MAD and D3, 16 runs (174 atoms): 382 to 803 s each on 4 vCPUs (AMD EPYC).", "r²SCAN+rVV10 relaxation of the stack in our DFT code, 16 runs (174 atoms): 87 to 188 s each on 16 vCPUs (AMD EPYC, Intel Xeon)."]}